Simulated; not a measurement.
{"subject": "Diffusion of one Sn adatom at an A step (with a square microfacet) of Ag(111)", "series": ["Adatoms at an A step (with a square microfacet) of Ag(111), in which the adatom changes", "Sn adatoms at an A step (with a square microfacet) of metals' close-packed faces, in which the substrate's metal changes"], "substrate": "The cell has Ag₈₀ and one adatom, in 11.53 × 11.89 Å at 90°, and is 24.9 Å high. It was cut from the fcc crystal (a = 4.077 Å in r²SCAN+rVV10), with close-packed rows along x, and its lowest 40 atoms are held. The slab is the vicinal (3 2 2) face, whose straight steps have no kinks and lie only four or five rows apart. The clean slab was relaxed in each semilocal method, also from one random shake, which found nothing lower by over 0.02 eV. No other reconstruction was tried, whatever the real face does.", "method": {"r²SCAN+rVV10": "Plane-wave PAW in the DFT code, with a cutoff of 450 eV (the middle of a smooth one), 3 × 3 k-points centred on Γ, Gaussian smearing of 0.15 eV extrapolated to zero, and a dipole correction. Sites and saddles were run without spin, unless a test of each found a lower magnetic state. Each site and saddle is converged to 0.03 eV/Å on DFT's own forces, and each saddle's DFT curvature along its path is negative or nearly zero, unless a doubt says otherwise. Forces had an SCF tolerance of 1e-6 eV an atom, which is looser than the default. Each energy had the default, and the program's search for lower electronic states.", "PBEsol": "Converged in the same way at its own lattice constant (-0.6%), with a cutoff of 420 eV. Its points began at r²SCAN+rVV10's, and it had no search of its own for other sites or paths.", "RPBE": "Converged in the same way at its own lattice constant (+3.3%), with a cutoff of 420 eV. Its points began at r²SCAN+rVV10's, and it had no search of its own for other sites or paths.", "search": "The learned potential PET-MAD-S v1.6.0, corrected to this case's 25 r²SCAN+rVV10 points, proposed the structures. From 19 unlike places it found 4 sites and traced 4 paths between sites, and 1 exchange with one surface atom, of which DFT followed the lowest if it came within about 0.6 eV of the hops. Every energy here is DFT's, but which sites a saddle joins, and the stability of each point in other directions, rest on that corrected potential.", "left_out": "The energies have no zero-point or thermal part, and no spin–orbit coupling. The cell is neutral, and the surface has no defects but those named."}, "known_errors": ["Against 5 measured barriers along steps, r²SCAN+rVV10's median error is 35% (0.27 eV), and against 10 measured Ehrlich–Schwoebel barriers it is 0.15 eV (120% of their mean size), with 0.68 eV the worst. PBEsol's are 39% and 136%, and RPBE's 30% and 98%. Always guessing the median measured value would err by 18% and 0.05 eV (44%), so both miss our marks. It was noticed afterwards that one measured descent probably counts from a trap at the step's brink. Counted so, r²SCAN+rVV10's median error falls to 0.10 eV (85%), which still misses. Real steps have kinks, at which descent can be easier. On flat faces, mostly of metals, r²SCAN+rVV10's barriers have a median error of 26% against 87 measurements, which misses our mark of 20%.", "Against 26 measured adsorption energies of metal atoms, nearly all on metals, r²SCAN+rVV10's median error is 26% (0.53 eV; always guessing the measured median gives 15%), and it binds too strongly in 21. That misses our mark of 10%.", "A harder search from other starts, begun on another potential, was made for 7 random cases of this sort (1 slower one had not ended, and may do worse). It changed none of 27 barriers by over 0.03 eV, and 1 more had a value in only one of the searches. Rearranged structures are only met by chance, and it met one over 0.1 eV below the usual search's lowest in none of those cases.", "In 4 random cases at steps, one more layer with a finer k-mesh and more vacuum changed barriers by a mean of 0.02 eV (4% of their mean size) and at most 0.05 eV, and adsorption energies by a mean of 0.01 eV (1% or less of their mean size) and at most 0.01 eV. It changed one case's Ehrlich–Schwoebel barriers by more, from +0.09 to -0.06 eV by a hop, and from -0.07 to -0.16 by exchange. Wider terraces weren't tried. "], "meanings": "An adsorption energy is from the clean slab and the free atom, and is negative where the atom binds. The terrace's hop runs along the step, between the first and second rows behind the edge's own. A barrier for descending counts from the lowest site at the brink, or from the terrace's if the brink has none. An Ehrlich–Schwoebel barrier is the descent's saddle less that of the terrace's hop. In an exchange the adatom takes the place of an atom of the edge, and pushes it out to the step's foot. Exchange on the terrace and along the foot isn't covered, though on some (100) faces it is the terrace's easier move.", "energies_eV": {"barrier for hopping on the terrace": {"r²SCAN+rVV10": 0.061, "PBEsol": 0.063, "RPBE": 0.045}, "barrier for hopping along the step's foot": {"r²SCAN+rVV10": 0.304, "PBEsol": 0.328, "RPBE": 0.274}, "barrier for descending by a hop": {"r²SCAN+rVV10": 0.511, "PBEsol": 0.524, "RPBE": 0.429}, "Ehrlich–Schwoebel barrier, by a hop": {"r²SCAN+rVV10": 0.444, "PBEsol": 0.446, "RPBE": 0.363}, "barrier for descending by exchange": {"r²SCAN+rVV10": 0.028, "PBEsol": 0.058}, "Ehrlich–Schwoebel barrier, by exchange": {"r²SCAN+rVV10": -0.04, "PBEsol": -0.019, "RPBE": -0.068}, "energy at the step's foot, from the terrace": {"r²SCAN+rVV10": -0.861, "PBEsol": -0.86, "RPBE": -0.664}, "adsorption energy at the step's foot": {"r²SCAN+rVV10": -3.934, "PBEsol": -4.132, "RPBE": -3.011}}, "not_found": ["RPBE has no barrier for descending by exchange, as it puts the saddle's structure 0.002 eV below the site's."], "agreement_between_methods": ["The barrier for hopping along the step's foot spans 0.054 eV among these 3 methods, or 18% of their mean size.", "The adsorption energy at the step's foot spans 1.121 eV among these 3 methods, or 30% of their mean size.", "Of descent by a hop and descent by exchange, descent by exchange is lower in r²SCAN+rVV10 and PBEsol.", "They agree on the sign of each energy that more than one of them gives."], "rates_per_second": {"about": "At 25, 100, 250 and 400 °C, for crossing one copy of that saddle from the site that its barrier counts from, by transition-state theory with no tunnelling or recrossing. Every method takes r²SCAN+rVV10's prefactors, which treat the adatom alone, on a held slab, as a quantum harmonic oscillator. The prefactors haven't been checked against measurements, and an error of 0.1 eV in a barrier changes a rate 49-fold at 25 °C and 5.6-fold at 400 °C.", "hopping on the terrace": {"prefactor": "1.4e12, 1.4e12, 1.4e12, 1.4e12 (from vibrations of 1.8, 1.8 and 3.7 THz at the site, and 2.2 and 3.7 THz across the saddle)", "note": "The barrier is under 3 kT from 25 °C in r²SCAN+rVV10, PBEsol and RPBE. The motion is then no longer by separate hops, and the rate is only a scale.", "r²SCAN+rVV10": "1.3e11, 2.2e11, 3.7e11, 5.0e11", "PBEsol": "1.2e11, 2.0e11, 3.6e11, 4.9e11", "RPBE": "2.5e11, 3.6e11, 5.3e11, 6.6e11", "fastest_over_slowest": "2, 1.8, 1.5, 1.4"}, "hopping along the step's foot": {"prefactor": "2.1e12, 2.1e12, 2.1e12, 2.1e12 (from vibrations of 2.0, 2.8 and 3.2 THz at the site, and 2.4 and 3.5 THz across the saddle)", "r²SCAN+rVV10": "1.6e7, 1.7e8, 2.5e9, 1.1e10", "PBEsol": "6.1e6, 7.9e7, 1.5e9, 7.5e9", "RPBE": "5.0e7, 4.3e8, 4.9e9, 1.9e10", "fastest_over_slowest": "8.2, 5.4, 3.3, 2.5"}, "descending by a hop": {"prefactor": "1.2e12, 1.2e12, 1.2e12, 1.2e12 (from vibrations of 1.7, 2.0 and 3.7 THz at the site, and 2.6 and 3.9 THz across the saddle)", "r²SCAN+rVV10": "2.8e3, 1.6e5, 1.5e7, 1.8e8", "PBEsol": "1.7e3, 1.0e5, 1.1e7, 1.5e8", "RPBE": "6.9e4, 2.0e6, 9.1e7, 7.6e8", "fastest_over_slowest": "40, 19, 8.2, 5.1"}, "descending by exchange": {"prefactor": "1.4e12, 1.4e12, 1.4e12, 1.4e12 (assumed to be that for hopping on the terrace, so these rates may be tenfold off or more)", "note": "The barrier is under 3 kT from 25 °C in r²SCAN+rVV10 and PBEsol. The motion is then no longer by separate hops, and the rate is only a scale.", "r²SCAN+rVV10": "4.8e11, 6.0e11, 7.7e11, 8.9e11", "PBEsol": "1.5e11, 2.4e11, 4.0e11, 5.3e11", "fastest_over_slowest": "3.2, 2.5, 1.9, 1.7"}}, "sites_and_saddles_in_r²SCAN+rVV10": {"terrace site": {"nearest_neighbours_A": "3 Ag at 2.73", "distance_beyond_the_edge's_row_A": -4.07, "height_over_the_edge's_row_A": 2.17, "most_displaced_atom_of_the_slab": "Ag, by 0.12 Å", "adatom's_Bader_charge_e": 0.33, "adatom's_Hirshfeld_moment_muB": 0.0, "change_in_the_work_function_eV": -0.02, "atoms_around_the_adatom_A": "Sn 0.00 0.00 0.00; Ag 0.00 -2.12 -1.72; Ag -1.51 0.42 -2.24; Ag 1.51 0.42 -2.23; Ag 0.00 2.80 -2.62; Ag -2.86 -2.01 -1.68; Ag 2.87 -2.01 -1.68"}, "saddle on the terrace": {"energy_over_the_terrace_site_eV": 0.061, "nearest_neighbours_A": "1 Ag at 2.68, 1 Ag at 2.69, 1 Ag at 2.89", "distance_beyond_the_edge's_row_A": -3.47, "height_over_the_edge's_row_A": 2.18, "most_displaced_atom_of_the_slab": "Ag, by 0.18 Å", "adatom's_Bader_charge_e": 0.33, "adatom's_Hirshfeld_moment_muB": 0.0, "change_in_the_work_function_eV": -0.01, "adatom's_rough_share_of_the_motion_along_the_path": 0.83, "atoms_around_the_adatom_A": "Sn 0.00 0.00 0.00; Ag 1.10 -1.56 -1.88; Ag -0.49 1.07 -2.42; Ag -1.84 -1.39 -1.74; Ag 2.39 0.96 -2.25; Ag -0.42 -3.86 -1.43; Ag -3.33 1.00 -2.32"}, "site at the brink": {"energy_over_the_terrace_site_eV": -0.006, "nearest_neighbours_A": "1 Ag at 2.71, 1 Ag at 2.73, 1 Ag at 2.74", "distance_beyond_the_edge's_row_A": -1.38, "height_over_the_edge's_row_A": 2.1, "most_displaced_atom_of_the_slab": "Ag, by 0.26 Å", "adatom's_Bader_charge_e": 0.31, "adatom's_Hirshfeld_moment_muB": 0.0, "change_in_the_work_function_eV": 0.05, "atoms_around_the_adatom_A": "Sn 0.00 0.00 0.00; Ag -0.01 -2.03 -1.79; Ag 1.48 0.66 -2.20; Ag -1.49 0.66 -2.20; Ag 2.84 -1.75 -1.73; Ag -2.85 -1.75 -1.73; Ag 0.00 3.04 -2.64"}, "saddle of the descent by a hop": {"energy_over_the_terrace_site_eV": 0.505, "nearest_neighbours_A": "2 Ag at 2.62", "distance_beyond_the_edge's_row_A": 0.96, "height_over_the_edge's_row_A": 1.85, "most_displaced_atom_of_the_slab": "Ag, by 0.13 Å", "adatom's_Bader_charge_e": 0.36, "adatom's_Hirshfeld_moment_muB": 0.0, "change_in_the_work_function_eV": 0.03, "adatom's_rough_share_of_the_motion_along_the_path": 0.96, "atoms_around_the_adatom_A": "Sn 0.00 0.00 0.00; Ag 1.57 0.54 -2.03; Ag -1.57 0.54 -2.03; Ag 0.00 2.93 -2.32; Ag 1.44 -1.65 -3.79; Ag -1.45 -1.65 -3.79"}, "saddle of the descent by exchange": {"energy_over_the_terrace_site_eV": 0.022, "nearest_neighbours_A": "1 Ag at 2.64, 1 Ag at 2.69, 1 Ag at 2.81, 1 Ag at 2.99", "distance_beyond_the_edge's_row_A": -0.89, "height_over_the_edge's_row_A": 1.72, "most_displaced_atom_of_the_slab": "Ag, by 1.01 Å, with its neighbours 1 Ag at 2.61, 1 Sn at 2.64, 1 Ag at 2.77, 1 Ag at 2.91 Å", "adatom's_Bader_charge_e": 0.3, "adatom's_Hirshfeld_moment_muB": 0.0, "change_in_the_work_function_eV": 0.05, "adatom's_rough_share_of_the_motion_along_the_path": 0.29, "atoms_around_the_adatom_A": "Sn 0.00 0.00 0.00; Ag -0.63 -2.15 -1.39; Ag 1.21 1.36 -1.98; Ag -1.72 1.21 -1.86; Ag 2.38 -1.15 -1.39; Ag -3.22 -1.16 -1.43; Ag 1.10 -0.98 -3.84"}, "site at the step's foot": {"energy_over_the_terrace_site_eV": -0.861, "nearest_neighbours_A": "2 Ag at 2.83, 3 Ag at 2.84", "distance_beyond_the_edge's_row_A": 2.51, "height_over_the_edge's_row_A": 0.03, "most_displaced_atom_of_the_slab": "Ag, by 0.09 Å", "adatom's_Bader_charge_e": 0.27, "adatom's_Hirshfeld_moment_muB": 0.0, "change_in_the_work_function_eV": 0.1, "atoms_around_the_adatom_A": "Sn 0.00 0.00 0.00; Ag -1.51 0.23 -2.39; Ag 1.51 0.23 -2.39; Ag 1.47 2.39 -0.47; Ag -1.46 2.39 -0.47; Ag 0.00 -2.20 -1.81; Ag 0.00 2.68 -2.90; Ag 2.88 -2.21 -1.87; Ag -2.88 -2.20 -1.87"}, "saddle along the step's foot": {"energy_over_the_terrace_site_eV": -0.557, "nearest_neighbours_A": "1 Ag at 2.71, 1 Ag at 2.82, 2 Ag at 2.92", "distance_beyond_the_edge's_row_A": 2.96, "height_over_the_edge's_row_A": 0.01, "most_displaced_atom_of_the_slab": "Ag, by 0.23 Å", "adatom's_Bader_charge_e": 0.28, "adatom's_Hirshfeld_moment_muB": 0.0, "change_in_the_work_function_eV": 0.08, "adatom's_rough_share_of_the_motion_along_the_path": 0.9, "atoms_around_the_adatom_A": "Sn 0.00 0.00 0.00; Ag 0.00 0.71 -2.61; Ag 0.00 2.77 -0.55; Ag 1.44 -1.74 -1.86; Ag -1.44 -1.74 -1.86; Ag -2.87 0.67 -2.36; Ag 2.87 0.67 -2.37; Ag -2.87 2.84 -0.55; Ag 2.87 2.84 -0.55"}}, "clean_surface": {"work_function_eV": {"r²SCAN+rVV10": 4.37, "PBEsol": 4.47, "RPBE": 4.13}}, "free_atom": {"moment_muB": {"r²SCAN+rVV10": 2.0, "PBEsol": 2.0, "RPBE": 2.0}, "has_fractional_occupations_in": ["PBEsol"]}, "run_times": ["r²SCAN+rVV10 relaxation of a bulk metal in the DFT code (1 atoms): 8 s on 8 vCPUs (AMD EPYC).", "r²SCAN+rVV10 relaxation of a clean slab (80 atoms): 582 s on 16 vCPUs (AMD EPYC).", "search for sites and paths on the learned potential PET-MAD-S v1.6.0 (81 atoms): 234 s on 8 vCPUs (Intel Xeon).", "r²SCAN+rVV10 single points that steer the search in the DFT code, 4 runs (81 atoms): 14 to 32 s each on one H100.", "search for sites and paths on the learned potential PET-MAD-S v1.6.0, corrected to the DFT points so far, 3 runs (81 atoms): 169 to 570 s each on 8 vCPUs (AMD EPYC, Intel Xeon).", "r²SCAN+rVV10 points that settle a minimum, and its search for lower states, in the DFT code, 4 runs (81 atoms): 42 to 50 s each on one H100.", "r²SCAN+rVV10 points that settle a saddle, and its search for lower states, in the DFT code, 4 runs (81 atoms): 42 to 72 s each on one H100.", "r²SCAN+rVV10 single point of a clean slab, with the search for lower states, in the DFT code (80 atoms): 479 s on 16 vCPUs (AMD EPYC).", "r²SCAN+rVV10 states of a free atom in the DFT code (1 atoms): 148 s on 8 vCPUs (AMD EPYC).", "r²SCAN+rVV10 single points for the adatom's vibrations in the DFT code, 6 runs (81 atoms): 26 to 42 s each on one H100.", "PBEsol relaxation of a bulk metal in the DFT code (1 atoms): 8 s on 8 vCPUs (AMD EPYC).", "PBEsol relaxation of a clean slab, 2 runs (80 atoms): 45 to 281 s each on 16 vCPUs (AMD EPYC).", "PBEsol single point of a clean slab, with the search for lower states, in the DFT code (80 atoms): 314 s on 16 vCPUs (AMD EPYC).", "PBEsol states of a free atom in the DFT code (1 atoms): 70 s on 8 vCPUs (AMD EPYC).", "PBEsol points that settle a minimum, and its search for lower states, in the DFT code, 3 runs (81 atoms): 29 to 39 s each on one H100.", "PBEsol points that settle a saddle, and its search for lower states, in the DFT code, 4 runs (81 atoms): 31 to 44 s each on one H100.", "RPBE relaxation of a bulk metal in the DFT code (1 atoms): 8 s on 8 vCPUs (AMD EPYC).", "RPBE relaxation of a clean slab, 2 runs (80 atoms): 29 to 292 s each on 16 vCPUs (AMD EPYC).", "RPBE single point of a clean slab, with the search for lower states, in the DFT code (80 atoms): 360 s on 16 vCPUs (AMD EPYC).", "RPBE states of a free atom in the DFT code (1 atoms): 39 s on 8 vCPUs (AMD EPYC).", "RPBE points that settle a minimum, and its search for lower states, in the DFT code, 3 runs (81 atoms): 30 to 45 s each on one H100.", "RPBE points that settle a saddle, and its search for lower states, in the DFT code, 4 runs (81 atoms): 37 to 64 s each on one H100."]}